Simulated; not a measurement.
{"formula": "AgPdMoO5", "space_group": "C2/c", "property": "plasma frequency and Fermi velocity", "method": {"name": "r²SCAN", "program": "The DFT code and BoltzTraP2 26.3.1", "known_error": "In our tests on 28 metals, its plasma frequencies missed the measured ones by 13% in the median and were mostly too high, most of all in the magnets Fe and FeSn, at 1.7 and 2.6 times the measured."}, "notes": ["The sums over the Fermi surface are at 300 K, without spin–orbit coupling. The plasma frequency is Drude's, unscreened. All electrons are taken to have one mean free path λ, which isn't calculated. Correlations that make electrons heavier are left out.", "These are the figures of the magnetic order that is given, and can change much with that order.", "The remaining notes are on the crystal's structure and ground state.", "Without a U, r²SCAN can turn an insulating oxide or halide with moments into a metal.", "r²SCAN can give a metal moments that are too large, or that the real one lacks, and can choose the wrong order."], "caution": "Some of these results are doubtful; see the notes after them.", "values": {"plasma_frequency_eV": 1.54, "rms_fermi_velocity_1e5_m_per_s": 2.27, "resistivity_times_mean_free_path_1e-16_ohm_m2": 51.9, "lowest_plasma_frequency_eV": 0.3, "highest_plasma_frequency_eV": 2.6, "resistivity_times_mean_free_path_along_best_axis_1e-16_ohm_m2": 18.7, "resistivity_times_mean_free_path_along_worst_axis_1e-16_ohm_m2": 997, "spin_polarisation_of_current_percent": -100}, "structure": {"cell": {"a": 7.011, "b": 11.206, "c": 6.754, "beta": 111.61}, "sites": [["Ag", "4e", 0, 0.2791, 0.25], ["Pd", "4a", 0, 0, 0], ["Mo", "4e", 0, 0.623, 0.25], ["O", "4e", 0, 0.0782, 0.25], ["O", "8f", 0.0929, 0.2835, 0.5966], ["O", "8f", 0.1979, 0.4708, 0.9219]], "relaxed_in": "r²SCAN", "starting_structure": "a calculated one from the Alexandria database"}, "ground_state": {"method": "r²SCAN", "program": "dft", "energy_above_hull_meV_per_atom": 111, "magnetic_order": "ferromagnetic", "kind_of_order_is_decided_in_this_method": false}, "notes_on_the_results": {"notes": ["The plasma frequency is 2.60 eV along c, 0.55 along b and 0.30 normal to the bc plane, with a root mean square of 1.54.", "The resistivity times λ is 18.7 × 10⁻¹⁶ Ω m² along c, 297 along b and 997 normal to the bc plane, with a harmonic mean of 51.9.", "The mean plasma frequency is 0.00 eV for the majority spin and 1.54 eV for the minority spin, which add in squares. In these sums the two spins have 0.00 and 0.27 states per eV and atom. With one relaxation time, the current's spin polarisation is 100%, in favour of the minority spin.", "These figures aren't quite converged: between the two densest k-meshes that were used, the lowest, the middle and the highest plasma frequency differ by 0.06, 0.02 and 0.03 eV, and their root mean square by 2%.", "A check of the slopes at some points suggests that the interpolation makes the plasma frequency about 4% too low.", "Its free electrons move almost only along one direction. Such a metal often opens a gap by a Peierls distortion, which needs a larger cell or less symmetry than the relaxation allows.", "The remaining notes are on the crystal's structure and ground state.", "The magnetic order is undecided, since the lowest states are too close to rank with confidence."]}, "run_times": {"this_property": ["r²SCAN single point with band energies, 49 runs (16 atoms, 8×8×8 k-mesh, spin-polarised): from 38 s (bands at 86 k-points) to 96 s (bands at 320 k-points) on 16 vCPUs, summing to 56 min.", "BoltzTraP2, band interpolation and Boltzmann transport, 4 runs (16 atoms, 7 bands): from 3 s (86 irreducible k-points) to 15 s (1,910 irreducible k-points) on 4 vCPUs (Intel Xeon), summing to 25 s.", "BoltzTraP2, band interpolation and Boltzmann transport, 2 runs (16 atoms, 7 bands): 79 s (5,306 irreducible k-points) and 10 min (14,414 irreducible k-points) on 32 vCPUs (AMD EPYC).", "Together these used 21 vCPU-hours."]}}